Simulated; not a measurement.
{"defect": "a dangling bond on O, backed by two Al", "passivant": "H", "place": "2.0 Å into the amorphous Al₂O₃ from interface 2, monolayer MoS₂ over amorphous Al₂O₃", "stack": "amorphous Al₂O₃ on monolayer MoS₂", "series": ["one dangling bond's passivants (at H210, a dangling bond on O, backed by two Al) in a stack of amorphous Al₂O₃ on monolayer MoS₂, by the passivant", "H on the dangling bonds in a stack of amorphous Al₂O₃ on monolayer MoS₂"], "model": "The clean cell has 210 atoms and is 12.7 × 11.0 Å in the plane. It repeats 6 Å of monolayer MoS₂ and 13 Å of amorphous Al₂O₃, with no vacuum. The periodic stack alternates unstrained monolayer MoS₂ with amorphous Al₂O₃, whose outermost O atoms are 11 Å apart, across van der Waals gaps. The oxide's faces have 2.9 hydroxyl groups per nm². The oxide was melted and quenched alone, between flat walls, on the learned potential NEP89, and then annealed on the learned potential PET-MAD, while a restraint kept the film from polarising along the normal. This one was chosen from 8 that r²SCAN+rVV10 relaxed, by their energies, gaps, built-in fields and odd coordinations. r²SCAN+rVV10 aged it by keeping whichever of 168 local disturbances lowered it, and relaxed its atoms and its period. It is one model of many possible local structures. The disorder of so small a cell leaves a built-in field of about 0.4 V/nm in the film, in HSE06, which shifts its levels with depth.", "method": "Plane-wave PAW DFT in our DFT code, with waves that fade out about a cutoff of 510 eV and end at 561, the one k-point (¼, ¼, ¼) and 0.01 eV of Gaussian smearing. The meta-GGA r²SCAN and the screened hybrid HSE06 each relaxed all the atoms, at a fixed lattice. In this stack r²SCAN has rVV10 and HSE06 has D3(BJ), and the others have no dispersion. In the model that corrects for periodic images, the sheet has its bulk crystal's permittivities over one layer's spacing, and a further 0.6 Å of vacuum, with smoothed edges, parts it from the insulator on each side. That width was fitted to the far atoms' potentials in 58 charged states of such stacks with glasses, and in five with h-BN. The learned potential PET-MAD, which knows no charge, relaxed 11 starts of the bare defect and 14 with the passivant, and proposed their forms. Rough neutral single points, and then the relaxed states' orbitals, suggested which charges could be stable with the Fermi level between about -1.1 and 3.7 eV on HSE06's scale below. No charge past ±4 was tried, nor past ±2 in a cell that differs from the clean one only by an O atom or an added H. r²SCAN relaxed the likeliest forms, and any that were built by rule, with the charge +1, 0 or −1 when bare and +2 or 0 with the passivant. In each charge that the passivated one held, it also relaxed any new form among the lowest two that another learned potential found from those forms and 32 or more distortions. HSE06 relaxed the lowest of them, and further starts. Each charge's lowest state was then solved again with a free spin and a search for lower electronic states. A charge counts only if it stays at the defect, and its periodic images are removed by this study's own solution of Komsa and Pasquarello's model for layered dielectrics. The single points are only of the charges that HSE06 holds. So small a cell can't show a shallow level. A layer's band edges are calculated apart, in the same functional on a k-mesh, and lined up by the potential at its inner atoms. They are the bulk material's, and lack a thin layer's confinement, though a monolayer's are those of the lone sheet. A crystal's have r²SCAN's shift from spin–orbit coupling, which nothing else has, and a glass's lie in the tails of its bands. No energy has vibrations or temperature.", "known_errors": "Against 10 measured activation energies of H₂'s reaction with dangling bonds and of the H's loss, with zero-point terms, HSE06 was 0.35 eV off on average (16% of their size). That missed our marks, but beat predicting no change between like cases. The others' mean misses were: HISS 0.36 eV (17%), r²SCAN 0.39 eV (18%). At the Si and Ge of a channel, its barriers counted from H₂ in the gas were on average 0.33 eV too low (21%), and its energies to free an H atom 0.48 eV too high (18%). Some of the measured barriers count from H₂ dissolved in the oxide, which could move that first error by 0.1 eV (6%) either way. Those are all in Si, SiGe, SiC or SiO₂, and no other material's, passivant's or step's energy was checked. r²SCAN's anharmonic X–H stretches were on average 2.6% from 12 measured ones, some of them on free surfaces. That failed our check, as it did no better between like cases than predicting no change. Against 10 measured levels of dangling bonds at Si and SiC under SiO₂, HSE06 was 0.58 eV off on average (28% of the gap). That failed our check, as it did no better between like cases than predicting no change. On Si its +1/0 levels were on average 0.31 eV too low (28%), and its 0/−1 levels 0.13 eV too high (12%). On SiC those of a C adatom over a second-layer C, which may not be the measured centre, were 2.01 eV too high (62%). Against 46 measured levels of main-group defects in bulk crystals, placed in the middle of such stacks' channels, HSE06 gave a value for 43, and was 0.13 eV off on average (7% of the gap). That missed our marks, but beat predicting no change between like cases. Against 24 measured levels of transition metals placed likewise, HSE06 was 0.18 eV off on average (13% of the gap). That passed our check. Against 9 measured levels in insulators, which are less surely assigned, HSE06 gave a value for 7, and was 0.54 eV off on average (8% of the insulator's calculated gap), mostly too low. That missed our marks, but beat predicting no change between like cases. Against 36 measured valence offsets at insulators, HSE06 was 0.73 eV off on average (36% of their size), mostly too low. That missed our marks, but beat predicting no change between like cases. HSE06's isotropic hyperfine couplings were a median of 22% from 9 measured ones. That missed our marks, but beat predicting no change between like cases. This stack's HSE06 barrier for holes from MoS₂ into amorphous Al₂O₃, as a mean over its interfaces, is 2.48 eV (75%) under one laboratory's measurement, which was probably on sapphire. A 4×4 k-mesh moved r²SCAN's formation energies of seven defects by up to 0.03 eV (about 1%) in a stack on Si that is 12 Å wide, and a Si vacancy's by 0.18 eV (about 5%) in one of 11 Å. The search for forms had one round unless the method says two, and it can miss a lower one, above all in a glass. After one round, a harder search put some charge over 0.1 eV lower in r²SCAN in 18 of 70 random defects, by 0.55 eV on average (19% of those formation energies) and up to 1.3. After two, a third round did so in 8 of 50 others, by 0.47 eV on average (23% of those formation energies) and up to 1.0. A state with fewer than two unpaired electrons had our DFT code's light search for lower electronic states, and its standard one lowered none of 180 such states. In 139 defects, VASP's r²SCAN levels on the same structures differed by 0.02 eV on average (0.8% of the first layer's HSE06 gap). In 73 cases drawn at random, a wider search from another seed found a passivated form over 0.1 eV lower in r²SCAN for 21, by up to 3.44 eV (74% of its binding energy). In 69 cases, VASP's r²SCAN binding energy on the same structures differed by 0.03 eV on average (0.5%).", "notes": ["The passivated site is the clean stack's own, which was built round this H.", "In each charge the search preferred forms in which the passivant stays as a cap on that atom. One with other bonds can be lower.", "The lone interstitial: In HSE06's charge +1 it brings the new bonds Al65–O159 and O173–H211.", "Where a charge has rebonded, that goes into its binding and reaction energies too.", "Bare: In HSE06's charge +1 every held start rebonded, so that the defect left the site at which it was made, or spread into the glass. A level to a charge that stayed includes that rearrangement, which needn't be undone when the carrier returns.", "Bare: The defect may have further levels in its own layer's wider gap, since a charge whose orbital lies in the bands of monolayer MoS₂ can't be kept on it here.", "With the passivant: In r²SCAN charge 0 lies 0.67 eV lower, by its relaxation alone, once the clean stack itself has rebonded, which isn't counted here.", "With the passivant: Other charges were tried only in r²SCAN, which gave none that HSE06 took up. This cell can't show a shallow level.", "With the passivant: The defect may have further levels in its own layer's wider gap, since a charge whose orbital lies in the bands of monolayer MoS₂ can't be kept on it here."], "conventions": "Edges, levels and orbitals count from each functional's own valence edge of monolayer MoS₂, where that layer comes nearest to the bare defect, though a lone interstitial inside that layer counts from the edge at its own place. A built-in field makes that edge vary with depth, which moves any energy that changes the charge. A binding energy is what it takes to remove the passivant, and a reaction energy is negative where passivation gives energy off. An energy at an edge or at mid-gap has the Fermi level there in monolayer MoS₂, and each defect in its lowest held charge. Atoms keep their numbers in the clean stack, added ones follow those, and z runs across the layers. Each near atom is at its periodic image nearest the defect, so a bond may cross the cell's edge. An IAO charge is an atom's charge in our DFT code's intrinsic atomic orbitals.", "band_edges_eV": {"HSE06": {"monolayer MoS₂": {"valence": 0.0, "conduction": 2.12}, "amorphous Al₂O₃": {"valence": -1.04, "conduction": 4.4}}, "HISS": {"monolayer MoS₂": {"valence": 0.0, "conduction": 2.14}, "amorphous Al₂O₃": {"valence": -1.57, "conduction": 4.94}}, "TASK": {"monolayer MoS₂": {"valence": 0.0, "conduction": 1.76}, "amorphous Al₂O₃": {"valence": -0.5, "conduction": 5.62}}, "r²SCAN": {"monolayer MoS₂": {"valence": 0.0, "conduction": 1.73}, "amorphous Al₂O₃": {"valence": -0.55, "conduction": 3.74}}}, "binding_energy_eV": {"against a free H atom": {"with both in charge 0": {"HSE06": 5.21, "HISS": 5.32, "r²SCAN": 5.02}, "at the valence edge": {"HSE06": 4.97, "HISS": 4.93, "r²SCAN": 5.02}, "at mid-gap": {"HSE06": 4.71, "HISS": 4.8, "r²SCAN": 4.48}, "at the conduction edge": {"HSE06": 3.65, "HISS": 3.73, "r²SCAN": 3.62}}, "against interstitial H, as found at one place 6.5 Å into the amorphous Al₂O₃": {"at the valence edge, where HSE06 gives that the charge +1": {"HSE06": 0.73, "r²SCAN": 1.16}, "at mid-gap, where HSE06 gives that the charge +1": {"HSE06": 1.53, "r²SCAN": 1.49}, "at the conduction edge, where HSE06 gives that the charge +1": {"HSE06": 1.53, "r²SCAN": 1.49}}}, "reaction_energy_at_mid-gap_eV": {"exchanging atoms with H₂ molecules": {"HSE06": -2.44, "HISS": -2.54, "r²SCAN": -2.15}}, "effect on the gap of monolayer MoS₂": {"bare, it has a deep level in the gap, with a charge that has rebonded; with the passivant, it is neutral across the gap": ["HSE06", "HISS"], "bare, it has a deep level in the gap; with the passivant, it is neutral across the gap": ["r²SCAN"]}, "lowest_held_charges_as_the_Fermi_level_rises_through_that_gap": {"bare": {"HSE06": ["+1", "0", "−1"], "HISS": ["+1", "0", "−1"], "TASK": ["0", "−1"], "r²SCAN": ["0", "−1"]}, "passivated": {"HSE06": ["0"], "HISS": ["0"], "r²SCAN": ["0"]}}, "charge_transition_levels_eV": {"bare": {"+1/0": {"HSE06": 0.24, "HISS": 0.38, "TASK": -0.57}, "0/−1": {"HSE06": 0.56, "HISS": 0.56, "TASK": 0.21, "r²SCAN": 0.33}}, "passivated": "No deep level was found."}, "agreement_of_the_functionals": {"spread_of_the_binding_energy_at_mid-gap": "0.32 eV, or 7% of HSE06's binding energy", "all_give_the_reaction_with_the_elements_one_sign": true, "all_give_one_effect_on_the_gap": false}, "bare_at_mid-gap_in_HSE06": [{"charge": "−1", "net_spin_moment_mu_B": 0, "atoms": [{"atom": "O123", "bonds_angstrom": {"Al53": 1.716, "Al55": 1.779}, "bond_angles_degrees": [125.5], "iao_charge": -0.97, "iao_charge_in_the_clean_stack": -0.79}], "largest_move_of_a_host_atom_angstrom": {"within 5 Å": 0.19, "beyond": 0.28}, "localised_orbitals": [{"eV": -0.34, "spin": "both", "filling": 1.0, "share_on_the_near_atoms": 0.4, "largest_shares": {"O123": 0.21, "O197": 0.08, "O194": 0.05, "Mo29": 0.03}}, {"eV": -0.05, "spin": "both", "filling": 1.0, "share_on_the_near_atoms": 0.9, "largest_shares": {"O123": 0.45, "O189": 0.25, "O197": 0.07}}], "included_correction_for_periodic_images_eV": 0.14}], "passivated_in_HSE06": [{"charge": "0", "net_spin_moment_mu_B": 0, "atoms": [{"atom": "O123", "bonds_angstrom": {"H210": 0.959, "Al53": 1.819, "Al55": 1.969}, "bond_angles_degrees": [113.8, 121.1, 123.7], "iao_charge": -0.79, "iao_charge_in_the_clean_stack": -0.79}, {"atom": "H210", "bonds_angstrom": {"O123": 0.959}, "iao_charge": 0.4, "iao_charge_in_the_clean_stack": 0.4}], "distances_across_the_defect_angstrom": {"O123–H210": 0.96}, "largest_move_of_a_host_atom_angstrom": {"within 5 Å": 0.02, "beyond": 0.02}, "included_correction_for_periodic_images_eV": 0.0, "near_atoms_angstrom": {"H210": [-0.25, 0.21, 0.35], "O123": [0.25, -0.21, -0.35], "Al53": [-0.13, -1.92, -0.86], "Al55": [1.36, 1.02, -1.41], "O162": [0.03, 2.31, -1.16], "O188": [-2.07, -1.85, -0.73], "O189": [2.54, -0.37, -1.62], "O169": [-2.7, 1.2, -0.83], "O194": [0.31, -1.75, -2.55], "S40": [-0.56, -0.04, 3.15], "Al95": [-2.83, -0.46, -1.53], "Al84": [-1.63, 2.43, -1.62], "O197": [0.62, -3.34, -0.38], "O161": [2.45, 2.44, -0.9], "O172": [1.24, 0.91, -3.24], "O114": [-2.06, -0.49, -3.1], "Al78": [1.77, -0.85, -3.29], "Al94": [-0.81, -1.58, -3.88], "S19": [1.02, 2.71, 3.15]}}], "hydrogen's_vibrations_in_r²SCAN": {"charge": "0", "stretches_with_only_that_bond's_atoms_moving_per_cm": [{"bond": "O123–H210", "length_angstrom": 0.964, "with_H": {"harmonic": 3777, "anharmonic_fundamental": 3603}, "with_D": {"harmonic": 2750, "anharmonic_fundamental": 2657}}], "harmonic_modes_of_its_H_with_all_other_atoms_held_per_cm": [389, 935, 3666], "their_zero_point_energy_eV": {"H": 0.309, "D": 0.219}}, "charges_tried_and_not_held_with_the_passivant": {"r²SCAN": {"+2": "a hole lay in the stack's own filled states, wholly or in part"}}, "run_times": ["r²SCAN relaxation in our DFT code, 38 runs (209 to 211 atoms): 71 to 1,957 s each on 16 vCPUs (AMD EPYC, AMD EPYC 9755, Intel Xeon, Intel Xeon 6975P-C).", "search of the defect's forms with the learned potential PET-MAD, 4 runs (209 to 211 atoms): 131 to 318 s each on 16 vCPUs (AMD EPYC, Intel Xeon).", "r²SCAN single point with a search for lower states in our DFT code, 6 runs (209 to 211 atoms): 210 to 668 s each on 16 vCPUs (AMD EPYC, Intel Xeon, Intel Xeon 6975P-C).", "r²SCAN rough single points on the proposed forms in our DFT code, 10 runs (209 to 211 atoms): 56 to 134 s each on 16 vCPUs (AMD EPYC, AMD EPYC 9755, Intel Xeon, Intel Xeon 6975P-C).", "HSE06 relaxation in our DFT code, 8 runs (209 to 211 atoms): 351 to 2,404 s each on 16 vCPUs (AMD EPYC, AMD EPYC 9755, Intel Xeon).", "HSE06 single point with a search for lower states in our DFT code (210 atoms): 40 s on one H200.", "HSE06 single point with a search for lower states in our DFT code, 5 runs (209 to 211 atoms): 1,162 to 2,762 s each on 16 vCPUs (AMD EPYC, Intel Xeon).", "HISS single point with a search for lower states in our DFT code, 3 runs (209 atoms): 1,216 to 4,020 s each on 16 vCPUs (AMD EPYC, Intel Xeon).", "HISS single point with a search for lower states in our DFT code (210 atoms): 93 s on one H200.", "TASK single point with a search for lower states in our DFT code, 4 runs (209 to 210 atoms): 315 to 615 s each on 16 vCPUs (AMD EPYC, Intel Xeon).", "relaxations with a learned potential, and not DFT, 5 runs (210 to 211 atoms): 8 to 14 s each on one shared H100.", "HSE06 relaxation in our DFT code (210 atoms): 21 s on one H100.", "HSE06 single point with a search for lower states in our DFT code (210 atoms): 35 s on one H100.", "HISS single point with a search for lower states in our DFT code (210 atoms): 57 s on one H100.", "r²SCAN displacements of hydrogen in our DFT code (210 atoms): 363 s on 16 vCPUs (Intel Xeon)."]}